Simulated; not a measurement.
{"formula": "CaLa2Pd4Al3", "space_group": "P-4m2", "property": "plasma frequency and Fermi velocity", "method": {"name": "r²SCAN", "program": "The DFT code and BoltzTraP2 26.3.1", "known_error": "In our tests on 28 metals, its plasma frequencies missed the measured ones by 13% in the median and were mostly too high, most of all in the magnets Fe and FeSn, at 1.7 and 2.6 times the measured."}, "notes": ["BoltzTraP2 interpolated the bands from 1560 irreducible k-points. The sums over the Fermi surface are at 300 K, without spin–orbit coupling. The plasma frequency is Drude's, unscreened. All electrons are taken to have one mean free path λ, which isn't calculated. Correlations that make electrons heavier are left out."], "values": {"plasma_frequency_eV": 3.56, "rms_fermi_velocity_1e5_m_per_s": 3.74, "resistivity_times_mean_free_path_1e-16_ohm_m2": 16.0, "lowest_plasma_frequency_eV": 2.48, "highest_plasma_frequency_eV": 3.99, "resistivity_times_mean_free_path_along_best_axis_1e-16_ohm_m2": 12.3, "resistivity_times_mean_free_path_along_worst_axis_1e-16_ohm_m2": 39.0}, "structure": {"cell": {"a": 4.445, "c": 10.766}, "sites": [["Ca", "1a", 0, 0, 0], ["La", "2g", 0, 0.5, 0.2709], ["Pd", "1c", 0.5, 0.5, 0.5], ["Pd", "1d", 0, 0, 0.5], ["Pd", "2g", 0, 0.5, 0.8462], ["Al", "1b", 0.5, 0.5, 0], ["Al", "2g", 0, 0.5, 0.6117]], "relaxed_in": "r²SCAN", "starting_structure": "a calculated one from the Alexandria database"}, "ground_state": {"method": "r²SCAN", "program": "dft", "energy_above_hull_meV_per_atom": 77, "magnetic_order": "none"}, "notes_on_the_results": {"notes": ["The plasma frequency is 3.99 eV in the ab plane and 2.48 along c, with a root mean square of 3.56. On their own k-mesh, these sums have 0.74 states per eV and atom at the Fermi level.", "The resistivity times λ is 12.3 × 10⁻¹⁶ Ω m² in the ab plane and 39.0 along c, with a harmonic mean of 16.0."]}, "run_times": {"this_property": ["r²SCAN single point with band energies (10 atoms, 200 k-points, bands at 50 k-points): 49 s on 4 vCPUs (Intel Xeon).", "r²SCAN single point with band energies, 9 runs (10 atoms, 200 k-points): from 15 s (bands at 105 k-points) to 52 s (bands at 780 k-points) on 16 vCPUs, summing to 4.5 min.", "BoltzTraP2, band interpolation and Boltzmann transport, 5 runs (10 atoms, 8 bands): from 4 s (50 irreducible k-points) to 20 s (1,560 irreducible k-points) on 4 vCPUs (AMD EPYC), summing to 38 s.", "Together these used 78 vCPU-minutes."]}}